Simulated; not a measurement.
{"formula": "TaFeRuAl", "space_group": "F-43m", "property": "Raman spectrum", "method": {"name": "harmonic modes at Γ, from force constants, Born charges and Raman tensors by perturbation theory in r²SCAN, with Placzek's formula for a powder's areas at 532 nm and 300 K, off resonance", "program": "The DFT code, with our own scripts for the modes, their symmetries and their areas", "known_error": "In our tests on 40 insulators, half of 110 measured Raman lines were met within 1.4%, and nine in ten within 7%."}, "notes": ["Strongest means of largest area. Widths aren't calculated, and a narrow line may stand taller.", "Stability away from Γ wasn't calculated.", "The values leave out spin–orbit coupling.", "The remaining notes are on the crystal's structure and ground state.", "r²SCAN puts the magnetic metals Cr, Fe and Co too low in energy beside many of their compounds, so one that has been made can seem unstable, most of all where that element is among its competing phases.", "In an intermetallic compound, boride, carbide or silicide of a transition metal, the gap in r²SCAN can be too wide as well as too narrow."], "caution": "Some of these results are doubtful; see the notes after them.", "structure": {"cell": {"a": 6.023}, "sites": [["Ta", "4a", 0, 0, 0], ["Fe", "4c", 0.25, 0.25, 0.25], ["Ru", "4d", 0.75, 0.75, 0.75], ["Al", "4b", 0.5, 0.5, 0.5]], "relaxed_in": "r²SCAN", "starting_structure": "a calculated one from the Open Quantum Materials Database"}, "values": {"lines_allowed_by_symmetry": 3, "strongest_line_cm-1": null, "strongest_line_percent_of_area": null, "strongest_line_efficiency_1e-9_per_cm_per_sr": null, "total_efficiency_1e-9_per_cm_per_sr": null, "lines": [{"frequency_cm-1": 197, "symmetry": "T2", "area_percent_of_strongest": null, "kinetic_energy_and_motion": "Ta 49%, Ru 29%, Fe 20%"}, {"frequency_cm-1": 281, "symmetry": "T2", "area_percent_of_strongest": null, "kinetic_energy_and_motion": "Fe 61%, Ru 39%"}, {"frequency_cm-1": 325, "symmetry": "T2", "area_percent_of_strongest": null, "kinetic_energy_and_motion": "Al 91%"}], "optical_modes_by_where_symmetry_allows_them": {"Raman and infrared": "3T2"}, "mean_electronic_permittivity": 27.93}, "ground_state": {"method": "r²SCAN", "program": "dft", "energy_above_hull_meV_per_atom": 31, "magnetic_order": "none"}, "notes_on_the_results": {"notes": ["In r²SCAN the least direct gap is only 0.68 eV, under our limit of 0.7 eV, below which a response of third order depends strongly on the gap, and may not be converged. So the lines' areas are unsettled, and nothing that rests on them counts as a value.", "By the unsettled areas, the line of largest area, at 281 cm⁻¹ and of symmetry T2, has an efficiency of 1928 × 10⁻⁹ per cm and steradian, and 95% of the area of all the transverse lines. Together, they have 2033 × 10⁻⁹ per cm and steradian.", "With a least direct gap of only 0.68 eV in r²SCAN, the Raman strengths are rough, and in our test a gap of 1.2 eV gave ZnO the wrong strongest line. They grow fast as a gap narrows, so any error in the gap shows in them, and a laser of 2.33 eV that is near the real gap, or above it, gives other strengths, by resonance.", "Polar modes are given at their transverse frequencies, with only the Raman area that is scattered within about 15 cm⁻¹ of those. Their longitudinal and oblique waves scatter at other frequencies, up to 361 cm⁻¹, and are left out of the lines, the total and the shares."]}, "run_times": {"this_property": ["r²SCAN DFPT Γ-point phonons, permittivity and Born charges with their ground state (4 atoms, 9×9×9 k-mesh, further k-points of its own for the field's response): 39 s on 4 vCPUs (Intel Xeon).", "r²SCAN DFPT Raman tensors and χ⁽²⁾ with their ground state (4 atoms, 6×6×6 k-mesh, 13×13×13 k-mesh for the density and further k-points of its own for the field's response): 1.8 min on 16 vCPUs (AMD EPYC).", "Together these used 31 vCPU-minutes."]}}